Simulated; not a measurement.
{"formula": "MgRu2O8", "space_group": "P1", "property": "infrared spectrum", "method": {"name": "PBEsol+U (U = 3.5 eV on Ru), from the harmonic vibrations at Γ and the Born charges", "program": "dft", "known_error": "In our tests of r²SCAN on 200 measured infrared and Raman lines of 41 crystals, half of the frequencies were within 1.6% and nine in ten within 7%, soft ones worst, but no intensity was compared with a measurement; none of those tests was on a magnet or was in PBEsol+U."}, "notes": ["By symmetry, the optical modes are 30A, seen in both Raman and infrared spectra.", "Only a few kinds of bond are examined in naming a mode's motion, so it may also stretch others.", "The lines are at their harmonic, transverse frequencies. Stability away from Γ wasn't calculated. Intensities are areas, averaged over directions and for a mole of the formula as it's written. A relative one has the largest as 100. Only the main shares of the kinetic energy are given.", "The remaining notes are on the crystal's structure and ground state.", "Without a U, the gap in r²SCAN+rVV10 of a compound with moments on an open d shell can be several times too narrow.", "r²SCAN+rVV10 can choose the wrong magnetic order, or give one to a crystal that really has none."], "caution": "The crystal's structure or ground state is in some doubt; see the notes after the results.", "structure": {"cell": {"a": 5.471, "b": 5.574, "c": 6.873, "alpha": 70.9, "beta": 72.42, "gamma": 67.31}, "sites": [["Mg", "1a", 0, 0, 0], ["Ru", "1a", 0.3112, 0.2655, 0.4913], ["Ru", "1a", 0.6865, 0.6615, 0.0789], ["O", "1a", 0.0498, 0.2632, 0.7068], ["O", "1a", 0.2395, 0.1875, 0.3024], ["O", "1a", 0.3554, 0.5736, 0.4053], ["O", "1a", 0.3842, 0.8596, -0.0062], ["O", "1a", 0.5913, 1.0347, 0.5695], ["O", "1a", 0.7882, 0.7722, 0.2443], ["O", "1a", 0.773, 0.314, 0.1177], ["O", "1a", 0.9264, 0.7649, 0.8604]], "relaxed_in": "r²SCAN+rVV10", "starting_structure": "a calculated one from the Materials Project"}, "values": {"infrared_active_lines": 30, "strongest_line_cm-1": null}, "ground_state": {"method": "r²SCAN+rVV10", "program": "dft", "energy_above_hull_meV_per_atom": 245, "magnetic_order": "ferromagnetic", "kind_of_order_is_decided_in_this_method": false}, "notes_on_the_results": {"notes": ["In r²SCAN+rVV10 the gap is under 0.3 eV, so the crystal was relaxed again in PBEsol+U, with a U of 3.5 eV on Ru. These results are for that crystal, and the structure that is given is the one from which it began. The new cell is 11.5% larger, and its gap on the k-mesh is 0.15 eV. In PBEsol+U the least direct gap is only 0.15 eV, under our limit of 0.3 eV, below which the response to a field may not be converged. So the spectrum's numbers are only as calculated, and none but the number of lines counts as a value.", "The Born charges, as means over directions and each element's atoms, are 1.97 for Mg, 2.15 for Ru and −0.78 for O. A line's dipole needn't follow from the mean Born charges, since their principal values run from 0.30 to 3.06 for Mg, from 0.58 to 4.07 for Ru and from −4.94 to 2.07 for O.", "In PBEsol+U the crystal relaxed again to a c axis 9% longer than the given structure's. So the given structure's own values may differ.", "The remaining notes are on the crystal's structure and ground state.", "The crystal's relaxation moved far from the starting structure.", "The crystal's strongest bonds, judged by their lengths, formed layers before its relaxation, and now form a three-dimensional network.", "Started from a learned potential's guess instead, DFT relaxes the crystal into another form, with space group P1 and 13.56 Å³ per atom, which is 43 meV per atom lower.", "Another structure of this formula, one from the Materials Project in space group C2/m, lies 84 meV per atom below the crystal.", "The ground state leaves out spin–orbit coupling, which is strong on Ru, and can change or remove the moments, and with them the order and any gap."]}, "run_times": {"this_property": ["PBEsol+U single point, 7 runs (11 atoms, spin-polarised): from 16 s to 22 s (both of those: 60 k-points) on 4 vCPUs (AMD EPYC), summing to 2.2 min.", "PBEsol+U single point, 2 runs (11 atoms, spin-polarised): 27 s (256 k-points) and 28 s (224 k-points) on 16 vCPUs (AMD EPYC).", "PBEsol+U search for the lowest filling of the orbitals, 2 runs (11 atoms, spin-polarised, light settings): 9 s (12 k-points) and 87 s (18 k-points) on 4 vCPUs (AMD EPYC).", "PBEsol+U relaxation, 2 runs (11 atoms, spin-polarised): 22 s (112 k-points, 2 steps) and 54 s (120 k-points, 12 steps) on 16 vCPUs (AMD EPYC).", "PBEsol+U single point with band energies, 2 runs (11 atoms, 224 k-points, spin-polarised): 31 s (bands at 62 k-points) and 41 s (bands at 335 k-points) on 16 vCPUs (AMD EPYC).", "PBEsol+U DFPT Γ-point phonons, permittivity and Born charges with their ground state (11 atoms, 224 k-points, 256-point k-mesh for the field's response in a reduced basis, 1,344-point k-mesh for the sum of the electric susceptibility, spin-polarised): 52 min on 16 vCPUs (AMD EPYC).", "Together these used 15 vCPU-hours."]}}